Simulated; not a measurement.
{"series": "Ions by the loss of X from Te(SMe)X, in the gas", "what_changes": "the ligand X", "about": "These values are gathered from the members' own records, and the series may have further members that aren't given here. A pair of members is compared in the methods that have both. The methods disagree on it if two put it in opposite orders, each by more than any stated margin, and it's otherwise too close to tell if one is within that margin. Signs are counted likewise. A percentage is null where the mean size is within the margin. Agreement between methods doesn't show that they're right.", "quantities": [{"quantity": "the threshold at 0 K of dissociative attachment, with the electron on what is lost, in eV", "methods_and_checks": ["A threshold is the least energy that an electron has to bring for the parts at rest, with no barrier or resonance calculated, and a negative one means that the step gives out energy. Single points in PySCF, in a triple-zeta basis with diffuse functions (quadruple zeta for CCSD(T)), on ωB97X-D3(BJ) structures, with a shared spin–orbit shift and, unless the value is vertical, zero-point energy. A member may never have been made. Each ion has the lowest form that any start reached. Other isomers weren't searched for, and may lie lower. Thresholds of attachment aren't checked against measurements."], "members": [{"member": "e⁻ + TeH(SMe) → Te(SMe) + H⁻ (X = H)", "ωB97M-V": 1.77, "PBE0-D3(BJ)": 1.86, "r²SCAN-D4": 1.75, "B2GP-PLYP-D3(BJ)": 1.93, "CCSD(T)": 1.83}, {"member": "e⁻ + TeMe(SMe) → Te(SMe) + CH3⁻ (X = Me)", "ωB97M-V": 2.09, "PBE0-D3(BJ)": 2.17, "r²SCAN-D4": 2.02, "B2GP-PLYP-D3(BJ)": 2.12, "CCSD(T)": 2.08}, {"member": "e⁻ + TeCl(SMe) → Te(SMe) + Cl⁻ (X = Cl)", "ωB97M-V": -0.98, "PBE0-D3(BJ)": -0.9, "r²SCAN-D4": -0.97, "B2GP-PLYP-D3(BJ)": -0.97, "CCSD(T)": -0.95}, {"member": "e⁻ + Te(SMe)2 → Te(SMe) + SMe⁻ (X = SMe, methanethiolato)", "ωB97M-V": 0.3, "PBE0-D3(BJ)": 0.43, "r²SCAN-D4": 0.33, "B2GP-PLYP-D3(BJ)": 0.38, "CCSD(T)": 0.31}], "agreement": {"margin": 0.05, "all methods": {"on_each_member's_sign": {"agree": 4, "disagree": 0}, "on_each_pair's_order": {"agree": 6, "disagree": 0}}, "PBE0-D3(BJ) against ωB97M-V": {"on_each_member's_sign": {"agree": 4, "disagree": 0}, "on_each_pair's_order": {"agree": 6, "disagree": 0}, "mean_difference": 0.095, "mean_absolute_difference_as_percent_of_the_mean_size": 7.4, "mean_absolute_difference_in_changes_between_members_as_percent_of_their_mean_size": 1.5}, "r²SCAN-D4 against ωB97M-V": {"on_each_member's_sign": {"agree": 4, "disagree": 0}, "on_each_pair's_order": {"agree": 6, "disagree": 0}, "mean_difference": -0.0125, "mean_absolute_difference_as_percent_of_the_mean_size": 2.5, "mean_absolute_difference_in_changes_between_members_as_percent_of_their_mean_size": 3.1}, "B2GP-PLYP-D3(BJ) against ωB97M-V": {"on_each_member's_sign": {"agree": 4, "disagree": 0}, "on_each_pair's_order": {"agree": 6, "disagree": 0}, "mean_difference": 0.07, "mean_absolute_difference_as_percent_of_the_mean_size": 5.4, "mean_absolute_difference_in_changes_between_members_as_percent_of_their_mean_size": 4.7}, "CCSD(T) against ωB97M-V": {"on_each_member's_sign": {"agree": 4, "disagree": 0}, "on_each_pair's_order": {"agree": 6, "disagree": 0}, "mean_difference": 0.0225, "mean_absolute_difference_as_percent_of_the_mean_size": 2.1, "mean_absolute_difference_in_changes_between_members_as_percent_of_their_mean_size": 2.2}}}, {"quantity": "the threshold at 0 K of dissociative ionisation, in eV", "methods_and_checks": ["A threshold is the least energy that an electron has to bring for the parts at rest, with no barrier or resonance calculated, and a negative one means that the step gives out energy. Single points in PySCF, in a triple-zeta basis with diffuse functions (quadruple zeta for CCSD(T)), on ωB97X-D3(BJ) structures, with a shared spin–orbit shift and, unless the value is vertical, zero-point energy. A member may never have been made. Each ion has the lowest form that any start reached. Other isomers weren't searched for, and may lie lower. The check that follows covers only the members that are marked as within it. On 16 measured thresholds of dissociative ionisation (of halomethanes, three hydrides and three carbonyls), ωB97M-V is off by a mean of 0.25 eV (2.1%), which passes the limit of 3% that was set beforehand, as do its trends."], "members": [{"member": "e⁻ + TeH(SMe) → Te(SMe)⁺ + H + 2 e⁻ (X = H)", "note": "The singlet of Te(SMe)⁺ lies too close to its triplet to be sure of its spin.", "ωB97M-V": 10.75, "PBE0-D3(BJ)": 10.6, "r²SCAN-D4": 10.55, "B2GP-PLYP-D3(BJ)": 10.56, "CCSD(T)": 10.74}, {"member": "e⁻ + TeMe(SMe) → Te(SMe)⁺ + CH3 + 2 e⁻ (X = Me)", "note": "The singlet of Te(SMe)⁺ lies too close to its triplet to be sure of its spin.", "ωB97M-V": 10.36, "PBE0-D3(BJ)": 10.25, "r²SCAN-D4": 10.01, "B2GP-PLYP-D3(BJ)": 10.2, "CCSD(T)": 10.33}, {"member": "e⁻ + TeCl(SMe) → Te(SMe)⁺ + Cl + 2 e⁻ (X = Cl)", "note": "The singlet of Te(SMe)⁺ lies too close to its triplet to be sure of its spin.", "ωB97M-V": 10.82, "PBE0-D3(BJ)": 10.77, "r²SCAN-D4": 10.72, "B2GP-PLYP-D3(BJ)": 10.67, "CCSD(T)": 10.77}, {"member": "e⁻ + Te(SMe)2 → Te(SMe)⁺ + SMe + 2 e⁻ (X = SMe, methanethiolato)", "note": "The singlet of Te(SMe)⁺ lies too close to its triplet to be sure of its spin.", "ωB97M-V": 10.3, "PBE0-D3(BJ)": 10.28, "r²SCAN-D4": 10.15, "B2GP-PLYP-D3(BJ)": 10.23, "CCSD(T)": 10.31}], "agreement": {"margin": 0.05, "all methods": {"on_each_member's_sign": {"agree": 4, "disagree": 0}, "on_each_pair's_order": {"agree": 4, "disagree": 1, "too_close_to_tell": 1}}, "PBE0-D3(BJ) against ωB97M-V": {"on_each_member's_sign": {"agree": 4, "disagree": 0}, "on_each_pair's_order": {"agree": 5, "disagree": 0, "too_close_to_tell": 1}, "mean_difference": -0.0825, "mean_absolute_difference_as_percent_of_the_mean_size": 0.8, "mean_absolute_difference_in_changes_between_members_as_percent_of_their_mean_size": 23.1}, "r²SCAN-D4 against ωB97M-V": {"on_each_member's_sign": {"agree": 4, "disagree": 0}, "on_each_pair's_order": {"agree": 5, "disagree": 1}, "mean_difference": -0.2, "mean_absolute_difference_as_percent_of_the_mean_size": 1.9, "mean_absolute_difference_in_changes_between_members_as_percent_of_their_mean_size": 41.0}, "B2GP-PLYP-D3(BJ) against ωB97M-V": {"on_each_member's_sign": {"agree": 4, "disagree": 0}, "on_each_pair's_order": {"agree": 5, "disagree": 0, "too_close_to_tell": 1}, "mean_difference": -0.143, "mean_absolute_difference_as_percent_of_the_mean_size": 1.3, "mean_absolute_difference_in_changes_between_members_as_percent_of_their_mean_size": 19.0}, "CCSD(T) against ωB97M-V": {"on_each_member's_sign": {"agree": 4, "disagree": 0}, "on_each_pair's_order": {"agree": 4, "disagree": 0, "too_close_to_tell": 2}, "mean_difference": -0.02, "mean_absolute_difference_as_percent_of_the_mean_size": 0.2, "mean_absolute_difference_in_changes_between_members_as_percent_of_their_mean_size": 10.3}}}, {"quantity": "the threshold at 0 K of dissociative attachment, with the electron on what remains, in eV", "methods_and_checks": ["A threshold is the least energy that an electron has to bring for the parts at rest, with no barrier or resonance calculated, and a negative one means that the step gives out energy. Single points in PySCF, in a triple-zeta basis with diffuse functions (quadruple zeta for CCSD(T)), on ωB97X-D3(BJ) structures, with a shared spin–orbit shift and, unless the value is vertical, zero-point energy. A member may never have been made. Each ion has the lowest form that any start reached. Other isomers weren't searched for, and may lie lower. Thresholds of attachment aren't checked against measurements."], "members": [{"member": "e⁻ + TeH(SMe) → Te(SMe)⁻ + H (X = H)", "ωB97M-V": 0.61, "PBE0-D3(BJ)": 0.6, "r²SCAN-D4": 0.62, "B2GP-PLYP-D3(BJ)": 0.56, "CCSD(T)": 0.58}, {"member": "e⁻ + TeMe(SMe) → Te(SMe)⁻ + CH3 (X = Me)", "ωB97M-V": 0.22, "PBE0-D3(BJ)": 0.25, "r²SCAN-D4": 0.08, "B2GP-PLYP-D3(BJ)": 0.2, "CCSD(T)": 0.17}, {"member": "e⁻ + TeCl(SMe) → Te(SMe)⁻ + Cl (X = Cl)", "ωB97M-V": 0.68, "PBE0-D3(BJ)": 0.77, "r²SCAN-D4": 0.79, "B2GP-PLYP-D3(BJ)": 0.67, "CCSD(T)": 0.61}, {"member": "e⁻ + Te(SMe)2 → Te(SMe)⁻ + SMe (X = SMe, methanethiolato)", "ωB97M-V": 0.17, "PBE0-D3(BJ)": 0.27, "r²SCAN-D4": 0.22, "B2GP-PLYP-D3(BJ)": 0.23, "CCSD(T)": 0.15}], "agreement": {"margin": 0.05, "all methods": {"on_each_member's_sign": {"agree": 4, "disagree": 0}, "on_each_pair's_order": {"agree": 4, "disagree": 0, "too_close_to_tell": 2}}, "PBE0-D3(BJ) against ωB97M-V": {"on_each_member's_sign": {"agree": 4, "disagree": 0}, "on_each_pair's_order": {"agree": 5, "disagree": 0, "too_close_to_tell": 1}, "mean_difference": 0.0525, "mean_absolute_difference_as_percent_of_the_mean_size": 13.7, "mean_absolute_difference_in_changes_between_members_as_percent_of_their_mean_size": 20.3}, "r²SCAN-D4 against ωB97M-V": {"on_each_member's_sign": {"agree": 4, "disagree": 0}, "on_each_pair's_order": {"agree": 5, "disagree": 0, "too_close_to_tell": 1}, "mean_difference": 0.0075, "mean_absolute_difference_as_percent_of_the_mean_size": 18.5, "mean_absolute_difference_in_changes_between_members_as_percent_of_their_mean_size": 41.1}, "B2GP-PLYP-D3(BJ) against ωB97M-V": {"on_each_member's_sign": {"agree": 4, "disagree": 0}, "on_each_pair's_order": {"agree": 5, "disagree": 0, "too_close_to_tell": 1}, "mean_difference": -0.005, "mean_absolute_difference_as_percent_of_the_mean_size": 8.3, "mean_absolute_difference_in_changes_between_members_as_percent_of_their_mean_size": 17.7}, "CCSD(T) against ωB97M-V": {"on_each_member's_sign": {"agree": 4, "disagree": 0}, "on_each_pair's_order": {"agree": 4, "disagree": 0, "too_close_to_tell": 2}, "mean_difference": -0.0425, "mean_absolute_difference_as_percent_of_the_mean_size": 10.1, "mean_absolute_difference_in_changes_between_members_as_percent_of_their_mean_size": 8.9}}}]}